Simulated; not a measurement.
{"material": "PdTe on 4H-SiC(000-1)", "family": "contacts to silicon carbide", "design": {"semiconductor": "4H-SiC", "face": "(000-1)", "contact": "PdTe"}, "name": "PdTe on 4H-SiC(000-1)", "semiconductor": "4H-SiC", "semiconductor_face": "(000-1)", "contact": "PdTe", "contact_structure": "relaxed from COD 1538227", "contact_space_group": "P6_3/mmc", "spin": "none, so any magnetic order is left out", "terminating_element": null, "segregated_element": null, "method": "Periodic cells of alternating semiconductor and contact, each with two interfaces and its own orientation of the contact, which takes the strain. The learned potential PET-MAD chose each cell's endings and arrangement. Our DFT code then relaxed all but the semiconductor's middle in r²SCAN (PAW, 480 eV). A barrier joins r²SCAN's Fermi level to the bulk's HSE06 band edges through the electrostatic potential in that middle, with spin–orbit coupling in the valence edge. It is the named face's, and the interface energy is the mean of that face's and the opposite one's. The interface energy is against the bulk semiconductor and the strained contact, whose strain energy is the learned potential's, at the chemical potentials given, which are in the middle of any range that is left free, and against the pure element for any added atoms. That with no reservoir has each cell at the potentials that favour it least, of those that the two crystals allow. A relaxation has settled once its forces are under 0.12 eV/Å and the next step promises under 0.03 eV, or once they are under 0.35 eV/Å and two steps have gained under 0.03 eV.", "check_against_measurements": {"summary": "This method failed its comparison with measurements on such contacts. Against 8 published barriers of cleanly laid or reacted contacts on bare 6H-SiC, it was 0.39 eV off (root mean square), and 0.18 eV too high on average. Seven more, on oxygen-covered 3C-SiC, were 0.71 eV too low. Over all 15, the difference between two contacts was 0.51 eV off, which is worse than the 0.41 eV of predicting none, and had the right sign in only 12 of 23 pairs that differ by 0.2 eV or more. Most compounds, and interface energies, are unchecked. The calculated gaps are 0.11 to 0.14 eV under the measured ones in Hara's thesis (Kyoto University). So these values are this method's, and aren't known to be a real contact's.", "properties": {}}, "notes": ["with one cell, the barrier is that of the arrangement found, and another search could give a different one", "on this polar face the barrier is rough, as the potential's slope in the semiconductor's middle is followed in a straight line to the face", "every interface is clean and at 0 K; the search lets the outer 3 to 4 Å of each crystal mix, which for a reactive metal can take up most or all of the contact, as that may be only 11 Å thick", "the search is short and can miss the lowest arrangement, and the barriers have no image lowering or band bending", "the k-mesh is shifted to leave out the zone's centre, so states at a band's very edge aren't sampled; a negative barrier means that the Fermi level lies in the band, and its size is rough", "VASP supplied the band edges' small steps from the k-mesh to the true extrema, and the spin–orbit shift", "the search could add or remove outer atoms, so the element that meets the contact needn't be the one that usually ends this face"], "electron_barrier_eV": 1.86, "hole_barrier_eV": 1.28, "hse06_band_gap_eV": 3.14, "interface_energy_J_per_m2": 1.2, "interface_energy_with_no_reservoir_J_per_m2": 1.4, "values_are": "means over the cells", "cells_without_a_result": 0, "barrier_standard_error_eV": 0.27, "barrier_standard_error_is": "from the 0.27 eV by which such a contact's cells usually scatter", "chemical_potentials_against_the_elements_eV": {"Si": -0.36, "C": -0.36, "Pd": -0.36, "Te": -0.36}, "cells": [{"contact_face": "(0001)", "contact_strains_percent": [-2.7, -2.7], "area_angstrom2": 57.4, "formula": "C56Pd20Si59Te21", "electron_barrier_eV": 1.86, "hole_barrier_eV": 1.28, "interface_energy_J_per_m2": 1.2, "rough_electron_barrier_at_the_opposite_face_eV": 1.3, "k_mesh": [4, 4, 1], "largest_force_eV_per_angstrom": 0.045, "relaxation_settled": true, "thickest_mixed_layer_angstrom": 0.0, "contact_atoms": 41, "contact_atoms_over_3.6_angstrom_from_the_semiconductors": 26, "structure_from_the_learned_potential": {"lattice_angstrom": [[6.152, 5.327, 0.0], [-7.689, 2.664, 0.0], [-1.218, 1.379, 37.555]], "species": ["Te", "Te", "Te", "Te", "Te", "Te", "Te", "Pd", "Pd", "Pd", "Pd", "Si", "Si", "Si", "Si", "Si", "Si", "Si", "C", "C", "C", "C", "C", "C", "C", "Si", "Si", "Si", "Si", "Si", "Si", "Si", "C", "C", "C", "C", "C", "C", "C", "Si", "Si", "Si", "Si", "Si", "Si", "Si", "C", "C", "C", "C", "C", "C", "C", "Si", "Si", "Si", "Si", "Si", "Si", "Si", "C", "C", "C", "C", "C", "C", "C", "Si", "Si", "Si", "Si", "Si", "Si", "Si", "C", "C", "C", "C", "C", "C", "C", "Si", "Si", "Si", "Si", "Si", "Si", "Si", "C", "C", "C", "C", "C", "C", "C", "Si", "Si", "Si", "Si", "Si", "Si", "Si", "C", "C", "C", "C", "C", "C", "C", "Si", "Si", "Si", "Si", "Si", "Si", "Si", "C", "C", "C", "C", "C", "C", "C", "Si", "Si", "Si", "Pd", "Te", "Pd", "Te", "Pd", "Pd", "Te", "Te", "Te", "Te", "Pd", "Pd", "Pd", "Pd", "Te", "Te", "Te", "Te", "Pd", "Pd", "Pd", "Pd", "Te", "Te", "Te", "Te", "Pd", "Pd", "Pd", "Pd"], "cartesian_positions_angstrom": [[-4.615, 4.456, -15.907], [-1.491, 7.296, -15.695], [-0.939, 3.097, -15.695], [2.419, 5.655, -15.699], [-4.357, 2.303, -12.856], [-2.881, 5.73, -12.857], [1.1, 2.627, -12.854], [3.064, 5.31, -12.802], [-1.545, 2.695, -12.803], [-1.526, 8.0, -12.802], [0.003, 5.337, -12.696], [-1.535, 2.668, -10.46], [3.077, 5.332, -10.46], [-1.536, 7.994, -10.46], [0.002, 5.331, -10.38], [-4.599, 2.649, -10.327], [1.518, 2.664, -10.326], [-3.065, 5.351, -10.327], [-1.537, 0.891, -9.801], [-6.147, 3.541, -9.78], [-3.066, 3.563, -9.78], [3.065, 3.557, -9.781], [1.546, 6.201, -9.748], [-0.016, 3.557, -9.748], [-1.525, 6.232, -9.749], [-1.537, 0.891, -7.896], [-3.069, 3.556, -7.868], [-6.152, 3.548, -7.867], [3.072, 3.558, -7.868], [1.542, 6.209, -7.857], [-0.009, 3.556, -7.857], [-1.532, 6.226, -7.857], [-4.613, 4.442, -7.262], [-0.002, 1.774, -7.262], [-3.071, 1.778, -7.261], [4.611, 4.446, -7.261], [0.006, 7.105, -7.246], [1.535, 4.437, -7.246], [-1.541, 4.447, -7.246], [-0.001, 1.775, -5.356], [1.538, 4.438, -5.348], [-4.613, 4.442, -5.354], [4.613, 4.445, -5.356], [-3.074, 1.778, -5.356], [-1.539, 4.443, -5.348], [0.002, 7.106, -5.348], [-6.151, 3.554, -4.724], [3.078, 3.553, -4.724], [-3.076, 3.552, -4.724], [-1.538, 6.219, -4.724], [-1.538, 0.89, -4.725], [-0.001, 3.551, -4.724], [1.539, 6.216, -4.724], [-6.152, 3.552, -2.832], [3.076, 3.552, -2.832], [-3.076, 3.552, -2.832], [-1.538, 6.215, -2.832], [-1.538, 0.888, -2.832], [0.0, 3.552, -2.832], [1.538, 6.215, -2.832], [-4.614, 2.664, -2.209], [-3.076, 5.327, -2.209], [-1.538, 2.664, -2.209], [0.0, 5.327, -2.209], [0.0, 0.0, -2.209], [1.538, 2.664, -2.209], [3.076, 5.327, -2.209], [-4.614, 2.664, -0.315], [-3.076, 5.327, -0.315], [-1.538, 2.664, -0.315], [0.0, 5.327, -0.315], [0.0, 0.0, -0.315], [1.538, 2.664, -0.315], [3.076, 5.327, -0.315], [-6.152, 3.552, 0.315], [3.076, 3.552, 0.315], [-3.076, 3.552, 0.315], [-1.538, 6.215, 0.315], [-1.538, 0.888, 0.315], [0.0, 3.552, 0.315], [1.538, 6.215, 0.315], [-6.152, 3.552, 2.203], [3.076, 3.552, 2.203], [-3.076, 3.552, 2.203], [-1.538, 6.215, 2.203], [-1.538, 0.888, 2.203], [0.0, 3.552, 2.203], [1.538, 6.215, 2.203], [0.0, 1.776, 2.826], [1.538, 4.44, 2.826], [-4.614, 4.44, 2.826], [4.614, 4.44, 2.826], [-3.076, 1.776, 2.826], [-1.538, 4.44, 2.826], [0.0, 7.103, 2.826], [-0.002, 1.778, 4.722], [1.538, 4.438, 4.725], [-4.614, 4.44, 4.722], [4.607, 4.443, 4.725], [-3.08, 1.778, 4.735], [-1.537, 4.436, 4.718], [0.006, 7.099, 4.715], [-6.15, 3.546, 5.333], [3.072, 3.547, 5.361], [-3.077, 3.554, 5.376], [-1.54, 6.216, 5.317], [-1.544, 0.893, 5.376], [-0.002, 3.55, 5.339], [1.54, 6.212, 5.375], [-1.509, 6.209, 7.189], [-6.158, 3.583, 7.218], [0.034, 3.567, 7.24], [3.052, 3.518, 7.265], [-1.534, 0.901, 7.279], [-3.057, 3.57, 7.281], [1.514, 6.197, 7.292], [-7.678, 2.655, 7.81], [1.522, 2.644, 7.858], [-4.616, 2.67, 7.84], [-0.017, 5.327, 7.844], [3.077, 5.309, 7.862], [-3.054, 5.357, 7.851], [-1.524, 2.687, 7.889], [-1.428, 7.81, 9.672], [-2.732, 5.698, 9.669], [-1.075, 3.01, 9.697], [1.109, 2.189, 10.007], [-4.849, 2.693, 10.03], [-0.278, 5.268, 10.043], [3.034, 4.916, 10.038], [-2.678, 3.974, 11.173], [-1.222, 1.114, 11.125], [0.169, 5.014, 12.904], [0.909, 1.163, 12.877], [-3.499, 6.099, 13.042], [-2.687, 2.2, 13.252], [2.531, 5.278, 14.378], [-1.262, 6.767, 14.364], [-0.444, 2.828, 14.524], [-4.325, 4.021, 14.502], [4.933, 5.807, 15.936], [1.019, 7.134, 15.868], [1.863, 3.154, 15.932], [-1.978, 4.531, 16.034], [2.642, 5.342, 17.422], [-1.215, 6.742, 17.476], [-0.42, 2.739, 17.47], [-4.34, 4.008, 17.46], [-3.491, 6.251, 18.983], [0.332, 4.988, 18.977], [-6.636, 3.593, 18.984], [-2.759, 2.268, 18.901], [2.708, 5.383, 20.415], [-1.227, 6.728, 20.604], [-0.492, 2.813, 20.419], [-4.339, 3.987, 20.422]]}, "structure_relaxed_in_r2scan": {"lattice_angstrom": [[6.152, 5.327, 0.0], [-7.689, 2.664, 0.0], [-1.247, 1.378, 37.477]], "species": ["Te", "Te", "Te", "Te", "Te", "Te", "Te", "Pd", "Pd", "Pd", "Pd", "Si", "Si", "Si", "Si", "Si", "Si", "Si", "C", "C", "C", "C", "C", "C", "C", "Si", "Si", "Si", "Si", "Si", "Si", "Si", "C", "C", "C", "C", "C", "C", "C", "Si", "Si", "Si", "Si", "Si", "Si", "Si", "C", "C", "C", "C", "C", "C", "C", "Si", "Si", "Si", "Si", "Si", "Si", "Si", "C", "C", "C", "C", "C", "C", "C", "Si", "Si", "Si", "Si", "Si", "Si", "Si", "C", "C", "C", "C", "C", "C", "C", "Si", "Si", "Si", "Si", "Si", "Si", "Si", "C", "C", "C", "C", "C", "C", "C", "Si", "Si", "Si", "Si", "Si", "Si", "Si", "C", "C", "C", "C", "C", "C", "C", "Si", "Si", "Si", "Si", "Si", "Si", "Si", "C", "C", "C", "C", "C", "C", "C", "Si", "Si", "Si", "Pd", "Te", "Pd", "Te", "Pd", "Pd", "Te", "Te", "Te", "Te", "Pd", "Pd", "Pd", "Pd", "Te", "Te", "Te", "Te", "Pd", "Pd", "Pd", "Pd", "Te", "Te", "Te", "Te", "Pd", "Pd", "Pd", "Pd"], "cartesian_positions_angstrom": [[-4.599, 4.46, -15.886], [-1.471, 7.325, -15.647], [-0.998, 3.137, -15.64], [2.406, 5.602, -15.672], [-4.236, 2.291, -12.845], [-2.891, 5.766, -12.84], [1.06, 2.536, -12.841], [2.932, 5.212, -12.831], [-1.53, 2.855, -12.826], [-1.448, 7.931, -12.837], [0.006, 5.331, -12.686], [-1.536, 2.677, -10.473], [3.065, 5.322, -10.476], [-1.532, 7.987, -10.48], [-0.0, 5.329, -10.38], [-4.593, 2.649, -10.328], [1.516, 2.652, -10.327], [-3.069, 5.351, -10.323], [-1.541, 0.891, -9.827], [-6.146, 3.534, -9.773], [-3.064, 3.566, -9.769], [3.06, 3.554, -9.774], [1.54, 6.207, -9.747], [-0.007, 3.555, -9.746], [-1.53, 6.225, -9.745], [-1.539, 0.89, -7.916], [-3.068, 3.557, -7.868], [-6.151, 3.542, -7.871], [3.068, 3.556, -7.87], [1.539, 6.209, -7.859], [-0.007, 3.555, -7.859], [-1.532, 6.222, -7.86], [-4.614, 4.44, -7.253], [-0.003, 1.771, -7.263], [-3.07, 1.777, -7.261], [4.61, 4.446, -7.262], [0.004, 7.103, -7.238], [1.535, 4.437, -7.239], [-1.539, 4.445, -7.239], [-0.002, 1.773, -5.358], [1.537, 4.439, -5.347], [-4.614, 4.44, -5.353], [4.612, 4.444, -5.358], [-3.072, 1.776, -5.358], [-1.538, 4.442, -5.347], [0.002, 7.104, -5.347], [-6.153, 3.553, -4.724], [3.077, 3.553, -4.724], [-3.076, 3.551, -4.725], [-1.54, 6.218, -4.723], [-1.538, 0.888, -4.725], [-0.001, 3.549, -4.723], [1.541, 6.216, -4.723], [-6.152, 3.552, -2.832], [3.076, 3.552, -2.832], [-3.076, 3.552, -2.832], [-1.538, 6.215, -2.832], [-1.538, 0.888, -2.832], [0.0, 3.552, -2.832], [1.538, 6.215, -2.832], [-4.614, 2.664, -2.209], [-3.076, 5.327, -2.209], [-1.538, 2.664, -2.209], [0.0, 5.327, -2.209], [0.0, 0.0, -2.209], [1.538, 2.664, -2.209], [3.076, 5.327, -2.209], [-4.614, 2.664, -0.315], [-3.076, 5.327, -0.315], [-1.538, 2.664, -0.315], [0.0, 5.327, -0.315], [0.0, 0.0, -0.315], [1.538, 2.664, -0.315], [3.076, 5.327, -0.315], [-6.152, 3.552, 0.315], [3.076, 3.552, 0.315], [-3.076, 3.552, 0.315], [-1.538, 6.215, 0.315], [-1.538, 0.888, 0.315], [0.0, 3.552, 0.315], [1.538, 6.215, 0.315], [-6.152, 3.552, 2.203], [3.076, 3.552, 2.203], [-3.076, 3.552, 2.203], [-1.538, 6.215, 2.203], [-1.538, 0.888, 2.203], [0.0, 3.552, 2.203], [1.538, 6.215, 2.203], [0.0, 1.776, 2.826], [1.538, 4.44, 2.826], [-4.614, 4.44, 2.826], [4.614, 4.44, 2.826], [-3.076, 1.776, 2.826], [-1.538, 4.44, 2.826], [0.0, 7.103, 2.826], [-0.002, 1.775, 4.723], [1.537, 4.439, 4.725], [-4.612, 4.438, 4.723], [4.608, 4.442, 4.725], [-3.078, 1.777, 4.737], [-1.538, 4.436, 4.716], [0.007, 7.1, 4.718], [-6.148, 3.546, 5.336], [3.072, 3.547, 5.357], [-3.077, 3.554, 5.374], [-1.538, 6.216, 5.313], [-1.544, 0.89, 5.379], [-0.002, 3.55, 5.332], [1.542, 6.214, 5.375], [-1.51, 6.206, 7.182], [-6.162, 3.58, 7.224], [0.029, 3.567, 7.226], [3.053, 3.517, 7.257], [-1.529, 0.898, 7.287], [-3.056, 3.571, 7.279], [1.514, 6.196, 7.294], [-7.676, 2.649, 7.819], [1.512, 2.646, 7.851], [-4.618, 2.675, 7.847], [-0.021, 5.321, 7.827], [3.074, 5.299, 7.875], [-3.054, 5.357, 7.849], [-1.52, 2.687, 7.879], [-1.415, 7.83, 9.68], [-2.707, 5.676, 9.669], [-1.075, 3.02, 9.67], [1.152, 2.262, 10.018], [-4.854, 2.72, 10.02], [-0.299, 5.269, 10.002], [3.042, 4.869, 10.035], [-2.665, 3.952, 11.186], [-1.233, 1.145, 11.115], [0.232, 5.064, 12.898], [0.911, 1.276, 12.782], [-3.458, 6.094, 13.056], [-2.659, 2.199, 13.264], [2.586, 5.268, 14.386], [-1.237, 6.748, 14.348], [-0.416, 2.901, 14.491], [-4.308, 3.998, 14.486], [4.988, 5.8, 15.923], [0.988, 7.146, 15.858], [1.878, 3.141, 15.899], [-1.947, 4.531, 16.038], [2.679, 5.297, 17.352], [-1.228, 6.731, 17.496], [-0.399, 2.807, 17.451], [-4.348, 3.981, 17.42], [-3.518, 6.232, 18.921], [0.33, 4.994, 18.962], [-6.662, 3.606, 18.952], [-2.76, 2.263, 18.852], [2.723, 5.384, 20.362], [-1.277, 6.72, 20.571], [-0.53, 2.881, 20.43], [-4.388, 3.942, 20.389]]}}], "notes_on_the_results": {"notes": ["the search could add or remove atoms at the chemical potentials given, as if from a reservoir, and the interface energy includes what that gained; had the two crystals been their only source, with pure elements left over, the same cells would give 1.40 J/m², or less if those elements reacted in turn"]}, "run_times": ["structure search with the learned potential PET-MAD (156 atoms): 581 s on 16 vCPUs (Intel Xeon).", "r²SCAN relaxation in our DFT code (156 atoms): 174 s on 16 vCPUs (Intel Xeon).", "r²SCAN single point in our DFT code (156 atoms): 666 s on 16 vCPUs (Intel Xeon)."]}